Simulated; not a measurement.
{"formula": "MnAl10", "space_group": "Fd-3m", "property": "surface energy and work function", "of": {"face": "(1 1 0)", "terminations": ["3 Al (out of 5 Al), with MnAl at 1.19 Å beneath it as cut", "2 Al, with 2 Al (out of 5 Al) at 0.99 Å and MnAl5 at 2.38 Å beneath it as cut"]}, "method": {"name": "r²SCAN on a slab", "program": "dft", "known_error": "In our r²SCAN tests on four faces of Fe and Ni, work functions were 0.25 to 1.0 eV too low, and Fe's mean surface energy matched measurement; other magnets' are untested."}, "notes": ["The slab was started in the crystal's magnetic order, and no other was tried at the face.", "The surface stress is rough: in our test on one face of a metal, it went from 0.8 to 1.9 N/m with the mesh and the thickness.", "The moments are sizes, for each element's outermost atoms, however deep those lie. Each is within a sphere whose radius is about 0.4 of its atom's shortest bond, so a change in that bond at the face changes the value by that alone.", "The cut isn't flat, but goes round some atoms.", "The cut breaks 41.7 Al–Al (2.65 to 3.04 Å) and 4.2 Mn–Al (2.53 Å) bonds per nm², for the two new faces together.", "The slab's two sides differ, so its energy and stress are their means, and any pair of numbers is in the order of the terminations.", "The slab is bare and stoichiometric. A learned potential (PET-OMat) chose its cut and starting positions, from which r²SCAN relaxed it, with its middle held. A reconstruction may have been missed, and no other thickness was tried.", "The remaining notes are on the crystal's structure and ground state.", "r²SCAN can give a metal moments that are too large, or that the real one lacks, and can choose the wrong order."], "structure": {"origin_choice": 2, "cell": {"a": 14.267}, "sites": [["Mn", "16c", 0, 0, 0], ["Al", "16d", 0.5, 0.5, 0.5], ["Al", "48f", 0.2628, 0.125, 0.125], ["Al", "96g", 0.0594, 0.0594, 0.8237]], "relaxed_in": "r²SCAN", "starting_structure": "a guess, made by putting other elements into another crystal's structure, and relaxing or resizing it with learned potentials", "slab": {"atoms": 132, "thickness_A": 15.1, "surface_cell": {"a": 10.09, "b": 14.27, "gamma": 90.0}}}, "values": {"mean_surface_energy_J_per_m2": 1.06, "work_function_eV": [4.3, 4.34], "mean_tensile_surface_stress_averaged_over_directions_N_per_m": 2.1, "outer_atoms_move_out_from_slab_middle_A": [{"Al": {"least": -0.18, "greatest": -0.02}}, {"Al": -0.06}], "moment_within_spheres_of_topmost_atoms_μB": [{"Mn": 3.27}, {"Mn": 1.89}], "their_moment_within_spheres_in_the_crystal_μB": [{"Mn": 2.25}, {"Mn": 2.25}]}, "ground_state": {"method": "r²SCAN", "program": "dft", "energy_above_hull_meV_per_atom": 59, "magnetic_order": "ferromagnetic"}, "notes_on_the_results": {"notes": ["Another cut of this face gives 1.07 J/m², as the mean of its two sides."]}, "run_times": {"this_property": ["The learned potential PET-OMat, first guess at the structure, which DFT may not use (44 atoms): 11 s on 4 vCPUs (AMD EPYC).", "The learned potential PET-OMat, screening and relaxations of candidate slabs, 5 runs: from 8 s (at most 96 atoms) to 4.7 min (at most 200 atoms, 5 faces) on 16 vCPUs (AMD EPYC), summing to 10 min.", "r²SCAN relaxation in a fixed cell, 6 runs (spin-polarised, cell with vacuum, 5 steps): from 83 s (88 atoms, 16 k-points) to 4.4 min (132 atoms, 12 k-points) on 16 vCPUs (AMD EPYC), summing to 17 min.", "r²SCAN single point, 9 runs (spin-polarised): from 88 s (88 atoms, 36 k-points, cell with vacuum) to 5.5 min (132 atoms, 24 k-points, cell with vacuum) on 16 vCPUs (AMD EPYC), summing to 28 min.", "Together these used 15 vCPU-hours.", "These runs were for 6 cuts of its faces together."]}}